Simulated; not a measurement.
{"formula": "MgMoN2", "space_group": "P6_3/mmc", "property": "point defect", "of": {"defect": "Mo vacancy"}, "method": {"name": "r²SCAN supercell at one k-point, searched from several starting structures in PBEsol, corrected for its size, and set against HSE06's band edges", "program": "VASP 6.6.1, with our DFT code for the band edges and the permittivity, and pydefect 0.10.1 for the correction", "known_error": "This sort of defect wasn't checked systematically, but donors' levels deeper than 0.1 eV were 0.4 eV from measured ones on average, and anion vacancies' 0.6 eV; formation energies were 0.5 eV off for Schottky and Frenkel pairs, nearly all in halides, and a like calculation of neutral oxygen vacancies was 0.8 eV off."}, "notes": ["Charges from +2 to −4 were calculated, in a supercell of 96 atoms whose images lie 10.1 Å apart. There, at one mean-value k-point, away from Γ, VASP relaxed 35 defect structures with PBEsol, and then, with r²SCAN, the best at each charge that the defect held. A relaxation stops, often at its first step in the second functional, once it is predicted to gain under 4 meV more in the first or 8 meV in the second, and that gain is counted. One that runs out of steps may have up to 50 meV left. The size correction (after Kumagai and Oba) uses a static permittivity of 11.0 to 17.3 by axis.", "At a charge of −2 or above, the vacancy's holes can bond the anions around it in many ways. So further starting structures brought those anions together, or moved one towards the empty site. The most promising new structures, if any, were also relaxed in r²SCAN, and count where it finds them clearly lower. A still lower one isn't ruled out.", "N₂ is taken as no richer than at 1000 K and 1 bar, and all else is at 0 K."], "caution": "Some of these results are doubtful; see the notes after them.", "structure": {"cell": {"a": 2.909, "c": 10.527}, "sites": [["Mg", "2a", 0, 0, 0], ["Mo", "2c", "1/3", "2/3", 0.25], ["N", "4f", "1/3", "2/3", 0.6275]], "relaxed_in": "r²SCAN", "starting_structure": "a measured one from the Crystallography Open Database"}, "values": {"host_band_gap_eV": 1.24, "stable_charges": [0, -1, -2, -3], "further_charges_may_be_stable": true, "transition_levels": [{"charges": "0/-1", "above_valence_band_eV": null, "below_conduction_band_eV": null}, {"charges": "-1/-2", "above_valence_band_eV": 0.36, "below_conduction_band_eV": 0.88}, {"charges": "-2/-3", "above_valence_band_eV": 0.92, "below_conduction_band_eV": 0.32}], "formation_energy_with_fermi_level_at_valence_band_top_eV": {"0": null, "-1": 5.75, "-2": 6.12, "-3": 7.04, "-4": 8.38}, "formation_energy_with_fermi_level_in_mid_gap_eV": 4.88, "growth_for_these_energies": {"favours_the_defect": "most", "chemical_potentials_from_elements_at_0_K_eV": {"Mo": -1.36}, "in_equilibrium_with": ["N₂ gas at 1000 K and 1 bar", "solid Mg₃MoN₄ from the Materials Project"]}, "opposite_growth": {"chemical_potentials_from_elements_at_0_K_eV": {"Mo": 0.0}, "in_equilibrium_with": ["elemental Mo"], "adds_to_formation_energy_eV": 1.36}, "unpaired_electrons": {"-1": 1, "-2": 2, "-3": 1}, "capture_of_a_carrier": {"charge_before": -1, "captures": "electron", "zero_phonon_line_eV": 0.88, "relaxation_energy_eV": 0.15, "mean_phonon_energy_meV": 65, "huang_rhys_factor": 2.2, "classical_barrier_to_nonradiative_capture_eV": 0.92, "emission_peak_if_radiative_eV": 0.73, "emission_width_at_300_K_eV": 0.25}}, "ground_state": {"method": "r²SCAN", "program": "our DFT code", "energy_above_hull_meV_per_atom": 0, "magnetic_order": "none"}, "notes_on_the_results": {"notes": ["Aligned by the mean electrostatic potential, HSE06's valence-band top lies 0.35 eV below r²SCAN's, and its conduction-band bottom 0.05 eV above r²SCAN's, whose gap is 0.84 eV with the supercell's settings. Unless it is said below, a deep level stays put while those edges move, so its depth changes by that edge's shift.", "The level (0/−1) isn't given: a further hole may well be held like the one before it, but this method can't show how deeply. It isn't known whether the defect can turn positive.", "At a charge of −3, with one unpaired electron and 81% of the atoms' spin on five Mo, its 6 nearest N (at first 2.12 Å away) move about 0.1 Å outwards. At a charge of −2, with two unpaired electrons and 86% of the atoms' spin on six Mo, its 6 nearest N (at first 2.12 Å away) move about 0.15 Å outwards. At a charge of −1, with one unpaired electron and 67% of the atoms' spin on three Mo, its 6 nearest N (at first 2.12 Å away) move about 0.15 Å outwards.", "At a charge of −1 the defect can capture an electron from the conduction-band bottom, which frees 0.88 eV. The atoms then move, by 0.7 amu^½ Å in mass-weighted distance, and give 0.15 eV to phonons, so the emission peaks at 0.73 eV. Of that relaxation, 0.05 eV is the correction for the cell's size, mostly for the ions' polarisation beyond it. The motion and its forces are only those within the cell. By the forces that set off that motion, the phonons' mean energy is 65 meV, and so the Huang–Rhys factor is 2.2. That makes the band 0.23 eV wide at half its height in the cold, and 0.25 eV at 300 K. The two states' parabolas cross 0.92 eV up, which is the classical barrier to capture without light. Any error in HSE06's gap passes into these energies. Stiff modes rule the phonons' mean energy, so the Huang–Rhys factor is a lower bound. In our tests in GaN, this method's emission peaks were 0.15 to 0.9 eV too low.", "These further numbers aren't settled. By r²SCAN's own states, at +2, +1, 0, −1, −2, −3 and −4, (0/−1) lies 0.05 eV inside the valence band. At a charge of −3 the search for a trapped hole found one that is bound by 1.18 eV, but only 21% of it lies on its leading atom.", "With the Fermi level at the conduction-band bottom, Mg on Mo's site and a distant vacancy of Mg together cost 2.8 eV less, so there this vacancy may turn into such a pair. The closed shell at a charge of −4 didn't come out stable, but may be, since in r²SCAN the size correction and the valence-band top's move to HSE06's come to over two thirds of its level's height.", "These numbers aren't settled, and are only for information. With the Fermi level at the valence-band top, the formation energy came out at 5.73 eV or less at a charge of 0. A bound isn't a run's energy, but that of the next charge with a weakly bound carrier added.", "With the Fermi level at the valence-band top, the formation energy is 12.46 eV at a charge of +2 and 12.08 eV at +1. By these runs those charges are never stable, and in a larger cell the defect may not keep them.", "The size correction reaches 3.3 eV, so the energy at a charge of −3 and −4 is less sure. Each charge's spin was chosen at a k-point that splits degenerate levels, and in PBEsol unless another came close there, so a higher one may be the true one.", "The remaining notes are on the crystal's structure and ground state.", "At its size, the gap in r²SCAN is typically 20 to 40% too narrow, by our tests, and can be under half the real one."]}, "run_times": {"this_property": ["Our DFT code, r²SCAN single point (8 atoms, 192 k-points): 4 s on 4 vCPUs (AMD EPYC).", "Our DFT code, HSE06 single point with band energies (8 atoms, 243 k-points, bands at 1 k-point): 13 s on 16 vCPUs (AMD EPYC).", "Our DFT code, HSE06 single point (8 atoms, 243 k-points): 11 s on 16 vCPUs (AMD EPYC).", "Our DFT code, r²SCAN single point with band energies (8 atoms, 300 k-points, bands at 4 k-points): 5 s on 4 vCPUs (AMD EPYC).", "Our DFT code, r²SCAN DFPT Γ-point phonons, permittivity and Born charges with their ground state (8 atoms, 243 k-points, further k-points of its own for the field's response): 12 s on 16 vCPUs (AMD EPYC).", "pydefect, finite-size charge corrections, 36 runs: 2 to 4 s each on 4 vCPUs, summing to 95 s.", "Its runs, timed or not, include those on the perfect crystal, and any on an element, but not those behind its hull of competing phases."]}}